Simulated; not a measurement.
{"formula": "Sr5CaAu6", "space_group": "Immm", "property": "optical response and colour of a metal", "method": {"name": "r²SCAN", "program": "dft", "known_error": "In our tests on 21 metals, its reflectance near 633 nm missed the measured one by 4 percentage points in the median, but by 19 to 28 in copper, TiN and AuAl₂, and in an earlier test by 38 in VN."}, "notes": ["The spectrum is that of independent particles, without local fields or spin–orbit coupling. The free electrons' damping isn't calculated, but taken as 0.1 eV. The transitions between bands are smeared by 0.1 eV, and their lifetimes, which would smooth peaks and dips, are left out.", "A reflectance is a flat surface's at normal incidence, and the colour is that of its mirror reflection in daylight. They and ε are means over polarisations. The film is free-standing and has that mean ε, and the sunlight is AM1.5G. The sphere is far smaller than the wavelength, and a value for a range is a mean over photon energy. The dip is the lowest clear local minimum from 390 to 750 nm, and its place is only rough.", "r²SCAN puts the filled d bands of Au too high, so any transitions from them begin too low, in a true metal by some tenths of an eV.", "The lowest plasmon is taken as the first energy at which ε₁ rises through zero with an ε₂ under 2, or under 5 if that zero is sharp. The strongest peak of energy loss can lie far higher. Over 8 eV ε₁ often grazes zero, so the plasmon can be many eV wide, and another zero could have counted. Its energy hasn't been tested against measurement."], "values": {"unscreened_plasma_energy_of_free_electrons_eV": 5.51, "least_unscreened_plasma_energy_over_polarisations_eV": 5.35, "polarisation_of_plasmon_and_onset": "none, as they are those of the mean ε", "lowest_plasmon_eV": 10.75, "interband_onset_eV": null, "reflectance_percent": {"450 nm": 23, "550 nm": 42, "633 nm": 58, "650 nm": 60}, "permittivity_at_633_nm": {"ε1": -4.5, "ε2": 4.6}, "dip_in_reflectance": {"wavelength_nm": 480, "reflectance_percent": 20}, "interband_ε2": {"0.5 eV": 12, "0.75 eV": 5.5, "1 eV": 4.5, "1.25 eV": 4.6, "1.5 eV": 4.6, "2 eV": 4.1, "3 eV": 7.5, "5 eV": 4.6}, "plasmonic_quality_−ε1/ε2_at_633_nm": 0.98, "colour_CIELAB": {"L*": 71, "a*": 12, "b*": 26, "C*": 29}, "sunlight_absorbed_by_an_opaque_piece_percent": 36, "daylight_through_a_10_nm_film_percent": 67, "width_of_hyperbolic_range_eV": 0.0, "absorption_of_a_small_sphere_in_water_um2_per_um3": {"400 to 700 nm": 36, "700 to 1350 nm": 8.8}, "mean_interband_ε2_from_800_to_2500_nm": 5.4}, "structure": {"cell": {"a": 5.353, "b": 7.517, "c": 16.034}, "sites": [["Sr", "2a", 0, 0, 0], ["Sr", "4i", 0, 0, 0.332], ["Sr", "4j", 0.5, 0, 0.1647], ["Ca", "2d", 0.5, 0, 0.5], ["Au", "4h", 0, 0.2348, 0.5], ["Au", "8l", 0, 0.258, 0.1623]], "relaxed_in": "r²SCAN", "starting_structure": "a calculated one from the Alexandria database"}, "ground_state": {"method": "r²SCAN", "program": "dft", "energy_above_hull_meV_per_atom": 63, "magnetic_order": "none"}, "notes_on_the_results": {"notes": ["The free electrons' plasma energy is 5.51 eV (5.3 along a, 5.7 along b and 5.5 along c). The mean ε₁ first rises through zero at 2.43 eV, but with an ε₂ of 3.2 that is too damped to count as a plasmon. With such a loss a zero counts only if its width is under a fifth of its energy, and this one's width is 0.58 eV. The lowest zero that is sharp, or has little loss, is the plasmon at 10.75 eV.", "Up to 8 eV, the mean ε₂ of the transitions between bands has local peaks of 8.8 at 3.2 eV and 5.3 at 5.2 eV. It is already over 1 at 0.3 eV, the lowest energy that is looked at, so no onset is given. A clear window, in which it stays under 1 just above the plasmon, is looked for only where the plasmon lies under 5 eV.", "Between 0.5 and 5 eV, a small sphere of it in water absorbs with its most prominent peak at 2.20 eV, where its cross-section for each volume is 60 μm² per μm³ and ε is −2.7 + 3.6i for the polarisation that absorbs most. The sphere's plasmon needs ε₁ near −3.5 and a small ε₂.", "From 3.99 eV to 4.27 eV, ε₁ is negative for one polarisation and positive for another, and that is the widest of several such stretches. But to count as hyperbolic it has to be larger in size than ε₂ in both, and no such range is 0.05 eV wide. Within that stretch it comes nearest at 4.08 eV, where ε is 0.08 + 4.4i along a, −0.09 + 4.4i along b and 0.09 + 4.2i along c."]}, "run_times": {"this_property": ["r²SCAN single point with independent-particle optics (12 atoms, 192 k-points, 96-point k-mesh for the optics, 209 bands, k·p interpolation between the k-points): 2.3 min on 4 vCPUs (AMD EPYC)."]}}